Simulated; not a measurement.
{"formula": "CaLa2CoO6", "space_group": "P2_1/c", "property": "band gap and magnetic moments under pressure", "method": {"name": "r²SCAN+U (U = 2.3 eV on Co), from cells of slightly less and more volume with the shape and atoms relaxed, at 0 K", "program": "dft", "known_error": "In our tests of r²SCAN on nine mostly stiff crystals without moments, the gap's dE/d ln V was on average 1.0 eV from the measured one and its dE/dP 7 meV per GPa, though a soft crystal's error per GPa can be many times that, and those tests say nothing of a magnet's slopes."}, "notes": ["The remaining notes are on the crystal's structure and ground state.", "In our tests on oxides, the gap in r²SCAN with a U missed measured ones by 0.5 eV on average, and was about as often too wide as too narrow.", "r²SCAN+U can choose the wrong magnetic order, or give one to a crystal that really has none."], "caution": "Some of these results are doubtful; see the notes after them.", "values": {"gap_slope_with_pressure_meV_per_GPa": null, "gap_slope_with_log_volume_eV": null, "least_direct_gap_slope_with_log_volume_eV": 1.95, "log_moment_slope_with_log_volume": 1.74, "hydrostatic_bulk_modulus_GPa": 144}, "structure": {"cell": {"a": 5.622, "b": 5.716, "c": 9.727, "beta": 124.57}, "sites": [["Ca", "2a", 0, 0, 0], ["La", "4e", 0.2626, 0.0444, 0.7504], ["Co", "2d", 0.5, 0, 0.5], ["O", "4e", 0.1824, 0.0287, 0.2733], ["O", "4e", 0.2786, 0.6882, 0.0465], ["O", "4e", 0.3678, 0.2304, 0.0521]], "relaxed_in": "r²SCAN+U (U = 2.3 eV on Co)", "starting_structure": "a calculated one from the Open Quantum Materials Database"}, "ground_state": {"method": "r²SCAN+U", "program": "dft", "energy_above_hull_meV_per_atom": 36, "band_gap_eV": 1.97, "magnetic_order": "ferromagnetic", "kind_of_order_is_decided_in_this_method": false}, "notes_on_the_results": {"notes": ["With 2% less and more volume (steps of 0.02 in ln V), and the shape and atoms relaxed, in the same magnetic order, the pressure changes by +3.01 and −2.76 GPa, which is a bulk modulus of 144 GPa. Each 1% of volume changes a by 0.21%, b by 0.47% and c by 0.27%, and the angles too.", "The r²SCAN+U gap changes by −42 meV when squeezed and by −96 meV when stretched. Those make no single slope, as the bottom of the conduction bands moves to another k-point when squeezed. The squeezed side alone gives a dE/d ln V of 2.12 eV and the stretched side −4.80, and neither counts as a result.", "The least direct gap changes by −38 meV when squeezed and by +40 meV when stretched, so its dE/d ln V is 1.95 eV and its dE/dP is −13.5 meV per GPa.", "The integral of the spin density's size, which is 0.15 μB per atom, changes by −3.22% when squeezed and by +3.72% when stretched, so d ln m/d ln V is 1.74. The net moment doesn't change.", "The remaining notes are on the crystal's structure and ground state.", "The magnetic order is undecided, since the lowest states are too close to rank with confidence.", "The gap depends on the order: in r²SCAN+U and on the same k-points, another state, with opposed spins and no net moment, has a gap that is 0.06 eV wider."]}, "run_times": {"this_property": ["r²SCAN+U relaxation in a fixed cell, 9 runs (20 atoms, 150 k-points, spin-polarised): from 21 s (2 steps) to 74 s (4 steps) on 16 vCPUs, summing to 7.6 min.", "r²SCAN+U single point with band energies, 3 runs (20 atoms, 150 k-points, spin-polarised): from 38 s (bands at 61 k-points) to 65 s (bands at 62 k-points) on 16 vCPUs (Intel Xeon), summing to 2.6 min.", "Together these used 2.7 vCPU-hours."]}}